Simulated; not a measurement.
{"formula": "Ba3MgSb2O9", "space_group": "P-3m1", "property": "band gap under pressure", "method": {"name": "r²SCAN, from cells of slightly less and more volume with the shape and atoms relaxed, at 0 K", "program": "dft", "known_error": "In our tests of r²SCAN on nine mostly stiff crystals without moments, the gap's dE/d ln V was on average 1.0 eV from the measured one and its dE/dP 7 meV per GPa, though a soft crystal's error per GPa can be many times that."}, "notes": ["The slopes leave out spin–orbit coupling, which can change them.", "The remaining notes are on the crystal's structure and ground state.", "The gap in r²SCAN is typically 20 to 30% too narrow, by our tests."], "structure": {"cell": {"a": 5.775, "c": 7.094}, "sites": [["Ba", "1a", 0, 0, 0], ["Ba", "2d", "1/3", "2/3", 0.3423], ["Mg", "1b", 0, 0, 0.5], ["Sb", "2d", "1/3", "2/3", 0.8265], ["O", "3e", 0.5, 0, 0], ["O", "6i", 0.1706, 0.8294, 0.6763]], "relaxed_in": "r²SCAN", "starting_structure": "a calculated one from the Open Quantum Materials Database"}, "values": {"gap_slope_with_pressure_meV_per_GPa": 58.9, "gap_slope_with_log_volume_eV": -7.94, "least_direct_gap_slope_with_log_volume_eV": -7.18, "hydrostatic_bulk_modulus_GPa": 135}, "ground_state": {"method": "r²SCAN", "program": "dft", "energy_above_hull_meV_per_atom": 7, "band_gap_eV": 1.5, "band_gap_with_spin_orbit_eV": 1.5, "magnetic_order": "none"}, "notes_on_the_results": {"notes": ["With 2% less and more volume (steps of 0.02 in ln V), and the shape and atoms relaxed, the pressure changes by +2.82 and −2.56 GPa, which is a bulk modulus of 135 GPa. Each 1% of volume changes a by 0.34% and c by 0.33%.", "The r²SCAN gap changes by +162 meV when squeezed and by −155 meV when stretched, so dE/d ln V is −7.94 eV and dE/dP is 58.9 meV per GPa.", "The least direct gap changes by +146 meV when squeezed and by −141 meV when stretched, so its dE/d ln V is −7.18 eV and its dE/dP is 53.3 meV per GPa.", "The remaining notes are on the crystal's structure and ground state.", "The crystal lies 7 meV per atom above another structure of this formula, a measured one (COD 4000604) in space group P6_3/mmc."]}, "run_times": {"this_property": ["r²SCAN relaxation in a fixed cell, 5 runs (15 atoms, 243 k-points): from 7 s (2 steps) to 9 s (5 steps) on 16 vCPUs (AMD EPYC), summing to 39 s.", "r²SCAN single point with band energies, 3 runs (15 atoms, 4×4×4 k-mesh, bands at 36 k-points): 12 to 21 s each on 4 vCPUs (Intel Xeon), summing to 54 s.", "Together these used 14 vCPU-minutes."]}}